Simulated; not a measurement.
{"formula": "Ca2NiPd3Sn4", "space_group": "P-4m2", "property": "Bader charges", "method": {"name": "r²SCAN, with Bader's analysis of the density", "program": "our DFT code", "known_error": "In our tests on over 100 crystals, our DFT code's and VASP's mean charges of an element differed by 0.01 e in the median, and by about 0.3 e at most, in perchlorates, where our DFT code's match a calculation with all the electrons."}, "notes": ["Sites are numbered by element in the order of the structure's list, and are given only where an element's atoms differ by 0.05 e or more.", "A Bader charge is not an oxidation state: in a salt it's usually smaller, and in an alloy it also counts how the atoms share the space.", "Our own script averages the atoms' charges, and gives any maximum of the density on a bond between two like atoms of a non-metal or metalloid to those atoms.", "Electrons between the atoms, as in an electride, count as an atom's unless the density has a maximum there.", "The values leave out spin–orbit coupling."], "values": {"mean_charges_e": {"Ca": 1.45, "Ni": -0.42, "Pd": -0.98, "Sn": 0.11}, "charges_of_unlike_sites_e": {"Pd1": -0.85, "Pd2": -1.05, "Sn1": 0.21, "Sn2": 0.21, "Sn3": 0.02}, "mean_basin_volumes_Å3": {"Ca": 15.1, "Ni": 17.9, "Pd": 24.4, "Sn": 24.1}}, "structure": {"cell": {"a": 4.473, "c": 10.876}, "sites": [["Ca", "2g", 0, 0.5, 0.2395], ["Ni", "1a", 0, 0, 0], ["Pd", "1b", 0.5, 0.5, 0], ["Pd", "2g", 0, 0.5, 0.6389], ["Sn", "1c", 0.5, 0.5, 0.5], ["Sn", "1d", 0, 0, 0.5], ["Sn", "2g", 0, 0.5, 0.8802]], "relaxed_in": "r²SCAN", "starting_structure": "a calculated one from the Alexandria database"}, "ground_state": {"method": "r²SCAN", "program": "our DFT code", "energy_above_hull_meV_per_atom": 47, "magnetic_order": "none"}, "run_times": {"this_property": ["Our DFT code, r²SCAN single point with Bader charges (10 atoms, 384 k-points): 29 s on 4 vCPUs (AMD EPYC)."]}}